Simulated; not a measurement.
{"formula": "V2MnFeIr2Al2", "space_group": "P-4m2", "property": "altermagnetism and spin splitting", "method": {"name": "r²SCAN", "program": "dft", "known_error": "Its classing of a given order agreed with a second analysis for all 137 antiferromagnets in our tests, so it is as sure as the calculated order and structure."}, "notes": ["In the calculated order, spins are opposed in all of the Fe–Fe pairs at 4.17 Å and in none at 5.90 Å. The real crystal's pattern can be another.", "The values leave out spin–orbit coupling.", "The remaining notes are on the crystal's structure and ground state.", "r²SCAN puts the magnetic metals Cr, Fe and Co too low in energy beside many of their compounds, so one that has been made can seem unstable, most of all where that element is among its competing phases.", "r²SCAN can give a metal moments that are too large, or that the real one lacks, and can choose the wrong order."], "values": {"is_altermagnet": false, "largest_spin_moment_within_a_sphere_μB": 2.09}, "structure": {"cell": {"a": 4.173, "c": 5.895}, "sites": [["V", "2g", 0, 0.5, 0.2484], ["Mn", "1a", 0, 0, 0], ["Fe", "1c", 0.5, 0.5, 0.5], ["Ir", "1b", 0.5, 0.5, 0], ["Ir", "1d", 0, 0, 0.5], ["Al", "2g", 0, 0.5, 0.7499]], "relaxed_in": "r²SCAN", "starting_structure": "a calculated one from the Open Quantum Materials Database"}, "ground_state": {"method": "r²SCAN", "program": "dft", "energy_above_hull_meV_per_atom": 49, "magnetic_order": "antiferromagnetic"}, "notes_on_the_results": {"notes": ["It isn't an altermagnet, since a translation takes one spin's atoms to the other's, which makes the two spins' bands the same at every k-point. None of the orders that were searched is one."]}}